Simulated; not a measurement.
{"formula": "BaTeO3", "space_group": "Pnma", "property": "spin–orbit splittings at the band edges", "method": {"name": "r²SCAN with spin–orbit coupling", "program": "dft", "known_error": "In our tests on 11 semiconductors with no atom heavier than tellurium, r²SCAN's split-off energies were typically 5% under the measured ones (in Carrier and Wei, arXiv:cond-mat/0403409), while its gaps are usually too narrow, and its spin splittings have had only one test against measurement (Sakano et al., arXiv:1205.3005)."}, "notes": ["The bands, and so the gap, were made self-consistent with spin–orbit coupling, with no atom moved.", "The crystal has an inversion, which with time reversal keeps every level twofold, so no band's spins are split.", "Coordinates of k are in the reciprocal axes of the conventional cell.", "The remaining notes are on the crystal's structure and ground state.", "A crystal with this formula and space group has been made, but this one began from another, predicted structure, and needn't have the same arrangement of atoms.", "The gap in r²SCAN is typically 20 to 30% too narrow, by our tests."], "structure": {"cell": {"a": 6.964, "b": 9.076, "c": 6.304}, "sites": [["Ba", "4a", 0, 0, 0], ["Te", "4c", 0.0109, 0.25, 0.4884], ["O", "4c", 0.0944, 0.25, 0.7704], ["O", "8d", 0.157, 0.0959, 0.3728]], "relaxed_in": "r²SCAN", "starting_structure": "a calculated one from the Open Quantum Materials Database"}, "values": {"r²SCAN_gap_without_the_coupling_eV": 3.93, "r²SCAN_gap_with_the_coupling_eV": 3.9, "valence_top_at": "Γ", "conduction_bottom_at": "zone-boundary point k = (0, 0.5, 0.5)", "valence_spin_splitting_meV": 0, "valence_spin_splitting_coefficient_α_eV_Å": 0, "conduction_spin_splitting_meV": 0, "conduction_spin_splitting_coefficient_α_eV_Å": 0}, "measured": ["Measured on BaTeO3 (P21/m): band gap 3.7 eV (powder, diffuse reflectance).", "Measured on BaTeO3 (P21/m): optical gap 3.8 eV (from a Tauc plot for direct transitions, at an unstated temperature, by diffuse reflectance, on a powder)."], "ground_state": {"method": "r²SCAN", "program": "dft", "energy_above_hull_meV_per_atom": 49, "magnetic_order": "none"}, "notes_on_the_results": {"notes": ["Without the coupling, neither edge is a threefold level that lies clear of the other bands, so no split-off energy is given.", "The remaining notes are on the crystal's structure and ground state.", "The crystal lies 49 meV per atom above another structure of this formula, a measured one (COD 1524714) in space group P2_1/m."]}, "run_times": {"this_property": ["r²SCAN+SOC single point with band energies (20 atoms, 24 k-points, with a search for the band edges over many further k-points): 12 s on 16 vCPUs (AMD EPYC)."]}}